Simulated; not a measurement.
{"fragment": "CNH", "formula": "CHN", "face": "Ni₂Al₃(10-11)", "about": "Part of a network of reactions for the thermal atomic layer deposition of Ni2Al3 on itself. The slab was cut from the crystal at rev-vdW-DF2's lattice (a = 4.023, c = 4.895 Å), and is 8.5 Å thick, with its lowest 56% of atoms held and Al outermost. In rev-vdW-DF2 it had the lowest surface energy of 27 endings of 9 low-index faces that aren't polar, each in its smallest cell, at chemical potentials midway between those of the film's equilibria with its two neighbouring solids. In rev-vdW-DF2's tests of this slab with Cl, CO and an adatom, a finer k-mesh than the energies' moved an energy of adsorption by up to 0.01 eV (0.9%), a wider cell (where the site was the same) by 0.01 eV (0.9%), and more held layers by 0.04 eV (2.9%), where the percentages are of those energies' mean size.", "method": "Plane-wave PAW DFT. rev-vdW-DF2 made the structures and vibrations, from starts that learned potentials proposed, and r²SCAN+rVV10, optB88-vdW and RPBE are single points on those structures. optB88-vdW is close kin to rev-vdW-DF2, so their agreement shows little, and RPBE has no dispersion, so it binds large fragments too weakly. A star marks what is adsorbed. Each fragment is alone in its cell on a clean face, where a film that grows is crowded and rough. Energies are electronic, with no zero-point energy unless they say so. The slab is Al60Ni30, with its lowest 50 atoms held, in a cell of 1.21 nm² by 25 Å, with a dipole correction. Its k-mesh is 2×2 shifted for structures and 3×3 for energies, which are extrapolated from a Gaussian smearing of 0.2 eV. Each energy had a search for lower electronic states. rev-vdW-DF2's also tested for a magnet, and the other methods have spin only where it found one. Free molecules and solids were relaxed in rev-vdW-DF2 too, in cells and meshes of their own, and each method has one cutoff for them and the slab. Atoms count as bonded within 1.22 times the sum of their covalent radii plus 0.1 Å, and hollows of different stacking aren't told apart. Wavenumbers are with the slab held still, so by the reduced mass the stretch of a bond to one of its atoms is too low, by up to about half where that atom is much the lighter.", "search": "The learned potential PET-MAD relaxed 40 starts, which were made by docking it at random sites. It then tried 16 changes to the lowest. Another learned potential relaxed 96 more starts. DFT relaxed 4 of the proposed structures.", "known_errors": ["Against 9 binding energies of H, O and small molecules on Ru, Rh and Ir, derived from measurements, the mean absolute error was 0.33 eV (29% of the mean size) in rev-vdW-DF2, 0.49 (43%) in r²SCAN+rVV10, 0.33 (29%) in optB88-vdW and 0.29 (25%) in RPBE. In rev-vdW-DF2, all of them were too strong. RPBE's error is mostly that of NH₃ and two alkanes, which it binds too weakly or not at all. In rev-vdW-DF2, 7 differences between them of over 0.2 eV (0.61 on average) were 25% off, and 100% had the right sign. So rev-vdW-DF2 missed our pass mark (0.2 eV and 25%, with differences under 50% off and 85% right in sign). Trends between faces are barely tested. No measured case had a halogen, a precursor or a large ligand, or was on Mo or a compound.", "A random 75 early fragments were searched again, about three times as hard and from another seed. In rev-vdW-DF2 that found a state over 0.1 eV lower (3% of a mean formation energy) in 6 of them, by at most 0.8 eV. The larger ones among them had had about 50 to 65 starts on PET-MAD, where later ones have 112."], "formation_energy_eV": {"reaction": "CH4(g) + NH3(g) → CNH* + 3 H2(g)", "rev-vdW-DF2": 1.41, "r²SCAN+rVV10": 1.52, "optB88-vdW": 1.29, "RPBE": 2.09, "range": "0.80 eV, 51% of their mean size (0.23 eV without RPBE)", "signs": "agree"}, "in_rev-vdW-DF2": {"bonded": "C to 4 Al; N to 2 Al", "bonds_to_the_slab_Å": {"C1–Al(s)": [1.94, 1.97, 2.19, 2.28], "N2–Al(s)": [1.94, 1.96]}, "own_bonds_Å": {"C1–N2": 1.48, "N2–H3": 1.02}, "bader_charge_e": -2.86, "bader_charges_e": {"C1": -1.7, "N2": -1.53, "H3": 0.37}, "work_function_eV": {"clean": 3.87, "with_it": 3.74}, "largest_move_of_a_slab_atom_Å": 0.2, "wavenumbers_cm-1": "240 366 373 447 532 697 941 1081 3345", "poses_and_their_eV_above_it_on_the_structures_mesh": [["C to 4 Al; N to 2 Al", 0.0], ["C to 4 Al and 1 Ni; N to 2 Al", 0.17], ["C to 4 Al; N to 1 Al", 0.3], ["C to 4 Al and 1 Ni; N to 2 Al", 0.34]], "structure_Å": "C1 0.00 0.00 0.85; N2 -1.31 -0.31 1.47; H3 -1.36 -0.32 2.49; Al(s) -1.94 0.93 0.08; Al(s) 1.43 -1.07 0.02; Al(s) 0.74 1.60 0.03; Al(s) -1.23 -1.63 0.05"}, "run_times": ["a search for a fragment's poses with the learned potential PET-MAD (93 atoms): 156 s on 16 vCPUs (AMD EPYC).", "relaxations with a learned potential, and not DFT (93 atoms): 17 s on one shared H100.", "rev-vdW-DF2 relaxation of a slab, 5 runs (90 to 93 atoms): 31 to 218 s each on 16 vCPUs (AMD EPYC, Intel Xeon).", "rev-vdW-DF2 single point on a slab, with a search for lower electronic states, 3 runs (90 to 93 atoms): 43 to 650 s each on 16 vCPUs (Intel Xeon).", "r²SCAN+rVV10 single point on a slab, with a search for lower electronic states, 2 runs (90 to 93 atoms): 135 to 177 s each on 16 vCPUs (AMD EPYC, Intel Xeon).", "optB88-vdW single point on a slab, with a search for lower electronic states, 2 runs (90 to 93 atoms): 32 to 43 s each on 16 vCPUs (AMD EPYC).", "RPBE single point on a slab, with a search for lower electronic states, 2 runs (90 to 93 atoms): 34 to 42 s each on 16 vCPUs (AMD EPYC).", "rev-vdW-DF2 force constants of an adsorbate by finite differences in the DFT code (93 atoms): 204 s on 16 vCPUs (AMD EPYC)."]}